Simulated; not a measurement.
{"formula": "La3Pt2Cu2Si4", "space_group": "Immm", "property": "Bader charges", "method": {"name": "r²SCAN, with Bader's analysis of the density", "program": "our DFT code", "known_error": "In our tests on over 100 crystals, our DFT code's and VASP's mean charges of an element differed by 0.01 e in the median, and by about 0.3 e at most, in perchlorates, where our DFT code's match a calculation with all the electrons."}, "notes": ["Sites are numbered by element in the order of the structure's list, and are given only where an element's atoms differ by 0.05 e or more.", "A Bader charge is not an oxidation state: in a salt it's usually smaller, and in an alloy it also counts how the atoms share the space.", "Our own script averages the atoms' charges, and gives any maximum of the density on a bond between two like atoms of a non-metal or metalloid to those atoms.", "Electrons between the atoms, as in an electride, count as an atom's unless the density has a maximum there.", "The values leave out spin–orbit coupling."], "values": {"mean_charges_e": {"La": 1.53, "Pt": -1.26, "Cu": -0.59, "Si": -0.22}, "charges_of_unlike_sites_e": {"Si1": -0.86, "Si2": 0.42}, "mean_basin_volumes_Å3": {"La": 21.8, "Pt": 21.6, "Cu": 18.3, "Si": 18.5}}, "structure": {"cell": {"a": 4.195, "b": 4.313, "c": 24.218}, "sites": [["La", "2a", 0, 0, 0], ["La", "4j", 0.5, 0, 0.1469], ["Pt", "4i", 0, 0, 0.2481], ["Cu", "4j", 0.5, 0, 0.4032], ["Si", "4i", 0, 0, 0.4499], ["Si", "4j", 0.5, 0, 0.3036]], "relaxed_in": "r²SCAN", "starting_structure": "a calculated one from the Open Quantum Materials Database"}, "ground_state": {"method": "r²SCAN", "program": "our DFT code", "energy_above_hull_meV_per_atom": 87, "magnetic_order": "none"}, "run_times": {"this_property": ["Our DFT code, r²SCAN single point with Bader charges (11 atoms, 400 k-points): 51 s on 4 vCPUs (Intel Xeon)."]}}